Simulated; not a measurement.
{"formula": "Zr5Te4", "space_group": "I4/m", "property": "Bader charges", "method": {"name": "r²SCAN, with Bader's analysis of the density", "program": "our DFT code", "known_error": "In our tests on over 100 crystals, our DFT code's and VASP's mean charges of an element differed by 0.01 e in the median, and by about 0.3 e at most, in perchlorates, where our DFT code's match a calculation with all the electrons."}, "notes": ["Sites are numbered by element in the order of the structure's list, and are given only where an element's atoms differ by 0.05 e or more.", "A Bader charge is not an oxidation state: in a salt it's usually smaller, and in an alloy it also counts how the atoms share the space.", "Our own script averages the atoms' charges, and gives any maximum of the density on a bond between two like atoms of a non-metal or metalloid to those atoms.", "Electrons between the atoms, as in an electride, count as an atom's unless the density has a maximum there.", "The values leave out spin–orbit coupling."], "values": {"mean_charges_e": {"Zr": 1.02, "Te": -1.27}, "charges_of_unlike_sites_e": {"Zr1": 0.72, "Zr2": 1.09}, "mean_basin_volumes_Å3": {"Zr": 17.9, "Te": 34.9}}, "structure": {"cell": {"a": 10.86, "c": 3.882}, "sites": [["Zr", "2a", 0, 0, 0], ["Zr", "8h", 0.3092, 0.3691, 0], ["Te", "8h", 0.0529, 0.2795, 0]], "relaxed_in": "r²SCAN", "starting_structure": "a measured one from the Crystallography Open Database"}, "ground_state": {"method": "r²SCAN", "program": "our DFT code", "energy_above_hull_meV_per_atom": 0, "magnetic_order": "none"}, "run_times": {"this_property": ["Our DFT code, r²SCAN single point with Bader charges (9 atoms, 375 k-points): 34 s on 4 vCPUs (Intel Xeon)."]}}